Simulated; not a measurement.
{"formula": "ZnNiSnF6", "space_group": "P312", "property": "Mössbauer parameters", "of": {"nucleus": "119Sn"}, "method": {"name": "r²SCAN", "program": "dft", "known_error": "In our tests its isomer shifts missed 27 measured ones by 0.12 mm/s on average, and its splittings were typically a quarter off, and too large for tin(II)."}, "notes": ["Those differ slightly, which adds to the error of any difference between the runs, and can by itself fail a check.", "The parameters are for atoms at rest. Velocities are for the γ ray of 23.87 keV. They are calculated without the U, on the structure and in the magnetic order that r²SCAN+U gave. The splitting has the sign of eQVzz, for the excited level's tabulated quadrupole moment Q of −132 mb (Stone, IAEA, INDC(NDS)-0833, 2021).", "The hyperfine field rests on the calculated magnetic order, leaves out its orbital and dipolar parts, and isn't given as a value. At Sb in Pd₂MnSb it was 15% too large (Phys. Rev. C 13, OSTI 7362589).", "The isomer shift is against CaSnO₃ or SnO₂, from the density at the nucleus by a straight line that is fitted to the measured shifts of 27 sites. How well it ranks similar crystals hasn't been tested.", "Spin–orbit coupling is left out, which can move the gradients at and beside Sn. In our tests it moved some heavy elements' by next to nothing, and Bi's in Bi₂Se₃ by over half.", "The gradients are those of the magnetic state, whose order, uneven filling of the orbitals or slight distortion can give a site a gradient or an asymmetry that the structure's symmetry forbids.", "The remaining notes are on the crystal's structure and ground state.", "In our tests on five chlorides and bromides, the gap in r²SCAN with a U was up to 1.5 eV too narrow. We have tested no fluoride, whose gap may be several eV too narrow.", "r²SCAN+U can choose the wrong magnetic order, or give one to a crystal that really has none."], "values": {"sites": {"Sn": {"isomer_shift_mm_per_s": 4.59, "quadrupole_splitting_mm_per_s": 0.17, "Vzz_1e21_V_per_m2": -2.02, "asymmetry": 0.01, "Vzz_axis": "along c", "contact_hyperfine_field_T": null}}}, "structure": {"cell": {"a": 5.299, "c": 5.13}, "sites": [["Zn", "1a", 0, 0, 0], ["Ni", "1c", "1/3", "2/3", 0], ["Sn", "1f", "2/3", "1/3", 0.5], ["F", "6l", 0.0306, 0.3365, 0.7852]], "relaxed_in": "r²SCAN+U (U = 2.4 eV on Ni)", "starting_structure": "a calculated one from the Alexandria database"}, "ground_state": {"method": "r²SCAN+U", "program": "dft", "energy_above_hull_meV_per_atom": 49, "magnetic_order": "antiferromagnetic"}, "notes_on_the_results": {"notes": ["At Sn the calculation gives a contact hyperfine field of zero.", "By Löwdin's projections, Sn's valence shell holds 1.95 s and 0.85 p electrons, of which the p orbital along the axis of Vzz holds 0.30 electrons, and the two across it 0.28 each on average. These counts move charge from anions to cations, so they compare only between sites with like neighbours, and to about 0.03 electron. In our tests an imbalance of under 0.2 electron followed the gradient poorly. In a few test crystals an s electron was worth about +3.6 mm/s of shift, and a p electron −0.4."]}, "run_times": {"this_property": ["r²SCAN single point (18 atoms, 36 k-points, spin-polarised): 16 s on 4 vCPUs (AMD EPYC).", "r²SCAN single point (18 atoms, 175 k-points, spin-polarised): 16 s on 16 vCPUs (AMD EPYC).", "r²SCAN single point with electric field gradients (18 atoms, 175 k-points, spin-polarised): 25 s on 16 vCPUs (AMD EPYC).", "r²SCAN single point (18 atoms, 175 k-points, spin-polarised): 30 s on 16 vCPUs (AMD EPYC).", "Together these used 20 vCPU-minutes."]}}